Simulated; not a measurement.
{"formula": "InSbF6", "space_group": "C2/m", "property": "spin–orbit splittings at the band edges", "method": {"name": "r²SCAN with spin–orbit coupling", "program": "dft", "known_error": "In our tests on 11 semiconductors with no atom heavier than tellurium, r²SCAN's split-off energies were typically 5% under the measured ones (in Carrier and Wei, arXiv:cond-mat/0403409), while its gaps are usually too narrow, and its spin splittings have had only one test against measurement (Sakano et al., arXiv:1205.3005)."}, "notes": ["The bands, and so the gap, were made self-consistent with spin–orbit coupling, with no atom moved.", "The crystal has an inversion, which with time reversal keeps every level twofold, so no band's spins are split.", "Coordinates of k are in the reciprocal axes of the conventional cell.", "The remaining notes are on the crystal's structure and ground state.", "The gap of a halide in r²SCAN is typically 25 to 35% too narrow, by our tests."], "structure": {"cell": {"a": 10.027, "b": 6.043, "c": 5.787, "beta": 125.07}, "sites": [["In", "2a", 0, 0, 0], ["Sb", "2d", 0, 0.5, 0.5], ["F", "4i", 0.243, 0, 0.1372], ["F", "8j", 0.0526, 0.2437, 0.2955]], "relaxed_in": "r²SCAN", "starting_structure": "a calculated one from the Alexandria database"}, "values": {"r²SCAN_gap_without_the_coupling_eV": 3.43, "r²SCAN_gap_with_the_coupling_eV": 3.4, "valence_top_at": "zone-boundary point k = (0.5, 0.5, −0.5)", "conduction_bottom_at": "zone-boundary point k = (1, 0, −0.5)", "valence_spin_splitting_meV": 0, "valence_spin_splitting_coefficient_α_eV_Å": 0, "conduction_spin_splitting_meV": 0, "conduction_spin_splitting_coefficient_α_eV_Å": 0}, "ground_state": {"method": "r²SCAN", "program": "dft", "energy_above_hull_meV_per_atom": 97, "magnetic_order": "none"}, "notes_on_the_results": {"notes": ["Without the coupling, neither edge is a threefold level that lies clear of the other bands, so no split-off energy is given."]}, "run_times": {"this_property": ["r²SCAN+SOC single point with band energies (8 atoms, 4×4×4 k-mesh, with a search for the band edges over many further k-points): 8 s on 16 vCPUs (AMD EPYC)."]}}